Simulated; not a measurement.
{"formula": "Sc2Co3", "space_group": "Immm", "property": "electric field gradients and quadrupole couplings", "method": {"name": "r²SCAN", "program": "dft", "known_error": "In our tests on 74 crystals, none a known magnet or with a U, 83 quadrupole couplings lay typically 10% from the measured ones, but small ones can be far off, and in four salts with nearly degenerate d orbitals Fe's Mössbauer splittings were mostly 1.6 to 3 times too large."}, "notes": ["The gradients are for atoms at rest. Vzz is the tensor's principal value of largest size. A coupling is the size of eQVzz/h, for the isotope's tabulated quadrupole moment Q (Stone, IAEA, INDC(NDS)-0833, 2021). A site's number counts its element's sites in the structure's order.", "The gradients are those of the magnetic state, whose order, uneven filling of the orbitals or slight distortion can give a site a gradient or an asymmetry that the structure's symmetry forbids. Where it makes a site's atoms differ, the largest is given. An NQR line leaves out the hyperfine field of that order, which would split it.", "The remaining notes are on the crystal's structure and ground state.", "r²SCAN puts the magnetic metals Cr, Fe and Co too low in energy beside many of their compounds, so one that has been made can seem unstable, most of all where that element is among its competing phases.", "r²SCAN can give a metal moments that are too large, or that the real one lacks, and can choose the wrong order."], "caution": "Some of these results are doubtful; see the notes after them.", "values": {"sites": {"Sc": {"Vzz_1e21_V_per_m2": -3.04, "asymmetry": 0.65, "Vzz_axis": "along c", "isotope": "45Sc", "quadrupole_coupling_size_MHz": 16.2, "highest_NQR_line_MHz": 3.31}, "Co1": {"Vzz_1e21_V_per_m2": 4.78, "asymmetry": 0.56, "isotope": "59Co", "quadrupole_coupling_size_MHz": 48.6, "highest_NQR_line_MHz": 10.1}, "Co2": {"Vzz_1e21_V_per_m2": -3.54, "asymmetry": 0.93, "isotope": "59Co", "quadrupole_coupling_size_MHz": 36.0, "highest_NQR_line_MHz": 6.99}}}, "structure": {"cell": {"a": 4.042, "b": 4.742, "c": 8.005}, "sites": [["Sc", "4i", 0, 0, 0.3046], ["Co", "2b", 0, 0.5, 0.5], ["Co", "4g", 0, 0.2595, 0]], "relaxed_in": "r²SCAN", "starting_structure": "a calculated one from the Alexandria database"}, "ground_state": {"method": "r²SCAN", "program": "dft", "energy_above_hull_meV_per_atom": 66, "magnetic_order": "antiferromagnetic", "kind_of_order_is_decided_in_this_method": false}, "notes_on_the_results": {"notes": ["At Co1 and Co2, a coarser mesh of k-points may change the gradient by up to a quarter, or by 0.04 × 10²¹ V/m² where it is small.", "Where the asymmetry is near 1, Vzz's sign and axis say little.", "The remaining notes are on the crystal's structure and ground state.", "The magnetic order is undecided, since the lowest states are too close to rank with confidence.", "Against the structure on which the magnetic orders were first compared, the lowest one's relaxation strains the crystal by up to 3.6%."]}, "run_times": {"this_property": ["r²SCAN single point with electric field gradients, 2 runs (10 atoms, spin-polarised): 52 s (1,200 k-points) and 91 s (2,400 k-points) on 16 vCPUs (Intel Xeon)."]}}